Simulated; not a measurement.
{"series": "Fe between the atoms in AlN, at each charge, as a scatterer of heat", "what_changes": "the charge", "about": "These values are gathered from the members' own records, and the series may have further members that aren't given here. A pair of members is compared in the methods that have both. The methods disagree on it if two put it in opposite orders, each by more than any stated margin, and it's otherwise too close to tell if one is within that margin. Signs are counted likewise. A percentage is null where the mean size is within the margin. Agreement between methods doesn't show that they're right.", "quantities": [{"quantity": "the thermal resistivity that 1e20 defects per cm³ add at 300 K, in m K/kW", "methods_and_checks": ["Each value is from VASP's force constants in that method, our T-matrix for one defect, and phono3py's Boltzmann equation, with our own sum over the three lowest branches. HSE06 and PBEsol take part of their force constants from r²SCAN, so the three aren't independent. Scattering by free carriers is left out, and for dopants that give them the measured added resistivity is typically four times r²SCAN's. For other impurities r²SCAN's is typically off by a factor of 1.6, either way. Both missed our pass mark of 1.5. Defects nearly always lower the conductivity, so the tally of signs says little here."], "members": [{"member": "a charge of +3", "r²SCAN": 3.83, "HSE06": 3.86, "PBEsol": 4.35}, {"member": "a charge of +2", "r²SCAN": 3.07, "HSE06": 3.11, "PBEsol": 3.42}, {"member": "a charge of +1", "r²SCAN": 4.09, "HSE06": 3.9, "PBEsol": 4.7}, {"member": "a charge of 0", "r²SCAN": 4.41, "HSE06": 4.29, "PBEsol": 5.2}], "agreement": {"all methods": {"on_each_member's_sign": {"agree": 4, "disagree": 0}, "on_each_pair's_order": {"agree": 6, "disagree": 0}}, "HSE06 against r²SCAN": {"on_each_member's_sign": {"agree": 4, "disagree": 0}, "on_each_pair's_order": {"agree": 6, "disagree": 0}, "mean_difference": -0.06, "mean_absolute_difference_as_percent_of_the_mean_size": 2.5, "mean_absolute_difference_in_changes_between_members_as_percent_of_their_mean_size": 19.6}, "PBEsol against r²SCAN": {"on_each_member's_sign": {"agree": 4, "disagree": 0}, "on_each_pair's_order": {"agree": 6, "disagree": 0}, "mean_difference": 0.568, "mean_absolute_difference_as_percent_of_the_mean_size": 14.7, "mean_absolute_difference_in_changes_between_members_as_percent_of_their_mean_size": 32.9}}}, {"quantity": "the fall in the conductivity, as a mean over directions, at 300 K with 1e20 defects per cm³, in per cent", "methods_and_checks": ["Each value is from VASP's force constants in that method, our T-matrix for one defect, and phono3py's Boltzmann equation, with our own sum over the three lowest branches. HSE06 and PBEsol take part of their force constants from r²SCAN, so the three aren't independent. Scattering by free carriers is left out, and for dopants that give them the measured added resistivity is typically four times r²SCAN's. For other impurities r²SCAN's is typically off by a factor of 1.6, either way. Both missed our pass mark of 1.5. Defects nearly always lower the conductivity, so the tally of signs says little here."], "members": [{"member": "a charge of +3", "r²SCAN": 56.5, "HSE06": 56.3, "PBEsol": 57.3}, {"member": "a charge of +2", "r²SCAN": 51.0, "HSE06": 51.0, "PBEsol": 51.3}, {"member": "a charge of +1", "r²SCAN": 58.1, "HSE06": 56.6, "PBEsol": 59.1}, {"member": "a charge of 0", "r²SCAN": 59.9, "HSE06": 58.9, "PBEsol": 61.6}], "agreement": {"margin": 1.0, "all methods": {"on_each_member's_sign": {"agree": 4, "disagree": 0}, "on_each_pair's_order": {"agree": 5, "disagree": 0, "too_close_to_tell": 1}}, "HSE06 against r²SCAN": {"on_each_member's_sign": {"agree": 4, "disagree": 0}, "on_each_pair's_order": {"agree": 5, "disagree": 0, "too_close_to_tell": 1}, "mean_difference": -0.675, "mean_absolute_difference_as_percent_of_the_mean_size": 1.2, "mean_absolute_difference_in_changes_between_members_as_percent_of_their_mean_size": 18.7}, "PBEsol against r²SCAN": {"on_each_member's_sign": {"agree": 4, "disagree": 0}, "on_each_pair's_order": {"agree": 6, "disagree": 0}, "mean_difference": 0.95, "mean_absolute_difference_as_percent_of_the_mean_size": 1.7, "mean_absolute_difference_in_changes_between_members_as_percent_of_their_mean_size": 15.5}}}]}